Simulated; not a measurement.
{"formula": "KYPdCl6", "space_group": "P312", "property": "effective masses", "method": {"name": "r²SCAN+rVV10 without spin–orbit coupling or phonons, as the bare bands' conductivity masses, averaged over each edge's carriers at 300 K", "program": "The DFT code and BoltzTraP2 26.3.1"}, "notes": ["A carrier's mass is the harmonic mean over directions.", "The distance to the next band is the least at one k-point, among the states within 0.1 eV of the edge.", "Spin–orbit coupling splits a degenerate valence top, and can make the holes' density-of-states mass lighter.", "The moments are held in their order, which a real crystal may have lost at 300 K. Another order, even of nearly the same energy, can halve or double a heavy mass.", "Values are capped at 50 mₑ. A heavier mass is only rough, and the interpolation's noise can make it far too light.", "The remaining notes are on the crystal's structure and ground state.", "Without a U, the gap in r²SCAN+rVV10 of a compound with moments on an open d shell can be several times too narrow.", "r²SCAN+rVV10 can choose the wrong magnetic order, or give one to a crystal that really has none."], "caution": "Some of these results are doubtful; see the notes after them.", "values": {"electron_mass_mₑ": 17, "electron_masses_by_direction_mₑ": {"in the ab plane": 12, "along c": "over 50"}, "electron_density_of_states_mass_mₑ": 13, "effective_density_of_conduction_states_at_300_K_per_cm3": 1.2e+21, "distance_to_the_next_conduction_band_of_its_spin_eV": 0.01, "hole_mass_mₑ": 22, "hole_masses_by_direction_mₑ": {"in the ab plane": 15, "along c": "over 50"}, "hole_density_of_states_mass_mₑ": 19, "effective_density_of_valence_states_at_300_K_per_cm3": 2e+21, "distance_to_the_next_valence_band_of_its_spin_eV": 0.0}, "structure": {"cell": {"a": 6.639, "c": 6.758}, "sites": [["K", "1a", 0, 0, 0], ["Y", "1d", "1/3", "2/3", 0.5], ["Pd", "1f", "2/3", "1/3", 0.5], ["Cl", "6l", 0.3709, 0.0125, 0.2801]], "relaxed_in": "r²SCAN+rVV10", "starting_structure": "a calculated one from the Alexandria database"}, "ground_state": {"method": "r²SCAN+rVV10", "program": "dft", "energy_above_hull_meV_per_atom": 66, "magnetic_order": "antiferromagnetic"}, "notes_on_the_results": {"notes": ["Electrons: 11.7 mₑ in the ab plane and 1600 along c, with a harmonic mean of 17.4. Their density-of-states mass, with all bands and valleys, is 12.9 mₑ. At the edge's own wavevector, the next band of its spin lies 0.11 eV higher. Among the states within 0.1 eV of the edge, that vertical distance falls to about 0.01 eV.", "Holes: 14.7 mₑ in the ab plane and 5600 along c, with a harmonic mean of 22.0. Their density-of-states mass, with all bands and valleys, is 18.6 mₑ. Two bands of one spin meet at the edge, to within 5 meV.", "The gap of these bands, 1.55 eV, is well under HSE06's, 2.75, so their edges may be other states than the real ones, or have other shapes.", "The magnetic cell is twice as large as the crystal's primitive cell. That folds the bands, so the next band can be the same one, brought from another wavevector."], "on_the_method": {"known_error": "We have no test on magnets or on bands as narrow as its electrons' and holes', whose masses depend strongly on the functional, and whose real carriers often hop as small polarons."}}, "run_times": {"this_property": ["r²SCAN+rVV10 single point with band energies, 5 runs (18 atoms, 96 k-points, spin-polarised): from 16 s (bands at 2 k-points) to 3.1 min (bands at 320 k-points) on 16 vCPUs (Intel Xeon), summing to 7.0 min.", "BoltzTraP2, band interpolation and Boltzmann transport (18 atoms, 8 bands, 88 irreducible k-points): 3 s on 4 vCPUs (AMD EPYC).", "Together these used 1.9 vCPU-hours."]}}